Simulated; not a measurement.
{"formula": "FeV2O4", "space_group": "I4_1/a", "property": "a calculation that gave no result", "of": {"calculation": "a slab", "settings": {"faces": 3, "most_electrons": 3000, "hybrid_electrons": 1650, "states": true, "thickness": 12, "hybrid": true}, "face": "(0 0 1)", "cut": "2 of 2"}, "method": {"name": "a slab, for the crystal as relaxed in r²SCAN+U (U = 2.5 eV on Fe and 1 eV on V)", "program": "dft"}, "notes": ["Those differ slightly, which adds to the error of any difference between the runs, and can by itself fail a check.", "The remaining notes are on the crystal's structure and ground state.", "A non-collinear magnetic order, of which none was calculated, may be lower.", "In our tests on oxides, the gap in r²SCAN with a U missed measured ones by 0.5 eV on average, and was about as often too wide as too narrow.", "r²SCAN+U can choose the wrong magnetic order, or give one to a crystal that really has none.", "With a U, an order of the d orbitals can distort a crystal far more than it really does."], "caution": "The crystal's structure or ground state is in some doubt; see the notes after the results.", "structure": {"origin_choice": 2, "cell": {"a": 5.997, "c": 8.474}, "sites": [["Fe", "4a", 0, 0.25, 0.125], ["V", "8d", 0, 0, 0.5], ["O", "16f", 0.0079, 0.0209, 0.7363]], "relaxed_in": "r²SCAN+U (U = 2.5 eV on Fe and 1 eV on V)", "starting_structure": "a measured one from the Crystallography Open Database"}, "ground_state": {"method": "r²SCAN+U", "program": "dft", "energy_above_hull_meV_per_atom": 0, "magnetic_order": "ferrimagnetic"}, "notes_on_the_results": {"notes": ["The slab of (0 0 1) gave no values. A run needed more time or memory than it was given.", "The remaining notes are on the crystal's structure and ground state.", "The crystal's structure is within 0.1 Å of space group Fd-3m.", "The crystal's relaxation began in space group Fd-3m with 14 atoms in the primitive cell, and didn't keep that symmetry.", "The lowest calculated mixture of competing phases rests on the fitted energy of Fe, with which that metal's compounds are usually off by 0.1 eV for each of its atoms, and seldom by over 0.3. Alloys and other metal-rich compounds of Fe are left out in r²SCAN+U, and one of them might lower the mixture."]}, "run_times": {"this_calculation": ["The learned potential PET-OMat, first guess at the structure, which DFT may not use (14 atoms): 10 s on 4 vCPUs (Intel Xeon).", "The learned potential PET-OMat, screening and relaxations of candidate slabs, 3 runs (at most 96 atoms): from 2.1 min (1 face) to 7.4 min (13 faces) on 16 vCPUs, summing to 14 min.", "r²SCAN+U single point, 2 runs (70 atoms, 16 k-points, spin-polarised, cell with vacuum): 26 min to 1.8 h each on 32 vCPUs.", "r²SCAN+U single point, 11 runs (spin-polarised): from 13 s (14 atoms, 96 k-points) to 10 min (140 atoms, 15 k-points, cell with vacuum) on 16 vCPUs (AMD EPYC), summing to 26 min.", "r²SCAN+U single point (140 atoms, 16 k-points, spin-polarised, cell with vacuum): 7.2 min on 32 vCPUs (AMD EPYC).", "r²SCAN+U single point, out of memory, 3 runs (spin-polarised, cell with vacuum): from 12 s (140 atoms, 9 k-points) to 27 s (70 atoms, 100 k-points) on 32 vCPUs (AMD EPYC), summing to 59 s.", "r²SCAN+U single point, out of memory (70 atoms, 16 k-points, spin-polarised, cell with vacuum): 8 s on 16 vCPUs (AMD EPYC).", "r²SCAN+U relaxation in a fixed cell, 5 runs (spin-polarised): from 86 s (28 atoms, 40 k-points, 6 steps) to 19 min (84 atoms, 4 k-points, cell with vacuum, 19 steps) on 16 vCPUs (AMD EPYC), summing to 28 min.", "r²SCAN+U relaxation in a fixed cell, 2 runs (140 atoms, spin-polarised, cell with vacuum): 15 min (12 k-points, 7 steps) and 16 min (9 k-points, 9 steps) on 32 vCPUs (AMD EPYC).", "r²SCAN+U single point with band energies (140 atoms, 16 k-points, bands at 20 k-points, spin-polarised, cell with vacuum): 12 min on 32 vCPUs (AMD EPYC).", "r²SCAN+U single point with band energies (14 atoms, 48 k-points, bands at 1 k-point, spin-polarised): 17 s on 4 vCPUs (AMD EPYC).", "r²SCAN+U single point with band energies (140 atoms, 15 k-points, bands at 22 k-points, spin-polarised, cell with vacuum): 18 min on 16 vCPUs (AMD EPYC).", "HSE06 single point with band energies (14 atoms, 48 k-points, bands at 5 k-points, spin-polarised): 94 s on 16 vCPUs (AMD EPYC).", "HSE06 single point, with its SCF unconverged, 4 runs (84 atoms, spin-polarised, cell with vacuum): from 17 min (4 k-points) to 23 min (6 k-points) on 32 vCPUs (AMD EPYC), summing to 82 min.", "r²SCAN+U single point, with its SCF unconverged, 3 runs (70 atoms, 16 k-points, spin-polarised, cell with vacuum): 28 to 99 min each on 16 vCPUs (AMD EPYC), summing to 2.8 h.", "r²SCAN+U single point, with its SCF unconverged, 4 runs (spin-polarised, cell with vacuum): from 53 min to 2.7 h (both of those: 140 atoms, 9 k-points) on 32 vCPUs, summing to 7.5 h.", "r²SCAN+U relaxation in a fixed cell (84 atoms, 6 k-points, spin-polarised, cell with vacuum, 13 steps): 2.0 h on 16 vCPUs (AMD EPYC).", "Together these used 482 vCPU-hours."]}}